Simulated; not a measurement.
{"formula": "BaBiO(BO3)", "space_group": "Pnma", "property": "Seebeck coefficient against doping and temperature", "of": {"carriers": "electrons"}, "method": {"name": "Boltzmann equation at a constant relaxation time, on HSE06's bands with spin–orbit coupling, as our own script fitted them to its levels and r²SCAN's", "program": "The DFT code and BoltzTraP2 26.3.1", "known_error": "In our only tests with gaps over 1 eV in r²SCAN, on three oxides and TiCoSb, whose gaps reach 2.2 eV, it fell short of all 14 measured coefficients, typically by a third."}, "notes": ["BoltzTraP2 interpolated the bands from 250 k-points that symmetry leaves distinct, and misses further points near the edges by about 2 meV.", "Each mass is that of one parabolic band with as many electrons and the same conductivity or Seebeck coefficient.", "The values without an axis are for grains of all orientations side by side.", "While one sign of carrier conducts, the coefficient depends on how the relaxation time changes with energy, and not on its length. The second set of values has scattering in proportion to the density of states, which in doped crystals missed measurements by more, nearly always falling short, and sometimes had the wrong sign.", "Doping only moves the Fermi level in the static crystal's bands, which is crude at 10²¹ per cm³. Phonon drag and polarons are left out, and whether the crystal can be so doped or so heated isn't calculated.", "The remaining notes are on the crystal's structure and ground state.", "With spin–orbit coupling a gap in r²SCAN is usually too narrow, so it needn't be nearer the real one than the gap without."], "caution": "Some of these results are doubtful; see the notes after them.", "values": {"net_doping_per_cm3": [1e+18, 1e+19, 1e+20, 1e+21], "seebeck_coefficient_microvolt_per_K": {"300 K": [-598, -402, -225, -105], "600 K": [-727, -530, -335, -157], "900 K": [-774, -576, -379, -186]}, "seebeck_coefficient_with_scattering_by_density_of_states_microvolt_per_K": {"300 K": [-499, -303, -122, -47], "600 K": [-634, -436, -246, -115], "900 K": [-714, -516, -322, -157]}, "seebeck_coefficient_by_axis_microvolt_per_K": {"a": {"300 K": [-538, -342, -165, -80], "600 K": [-678, -480, -288, -130], "900 K": [-742, -544, -348, -166]}, "b": {"300 K": [-634, -438, -263, -120], "600 K": [-752, -554, -358, -168], "900 K": [-790, -592, -394, -197]}, "c": {"300 K": [-589, -392, -211, -91], "600 K": [-713, -515, -321, -148], "900 K": [-762, -564, -367, -177]}}, "conductivity_over_relaxation_time_1e18_per_ohm_m_s": {"300 K": [0.024, 0.24, 2.2, 16], "600 K": [0.018, 0.18, 1.7, 15], "900 K": [0.015, 0.15, 1.5, 14]}, "conductivity_over_relaxation_time_by_axis_1e18_per_ohm_m_s": {"a": {"300 K": [0.0083, 0.08, 0.63, 2.8], "600 K": [0.0037, 0.037, 0.35, 2.4], "900 K": [0.0027, 0.027, 0.26, 2.1]}, "b": {"300 K": [0.024, 0.24, 2.4, 24], "600 K": [0.023, 0.23, 2.3, 22], "900 K": [0.022, 0.22, 2.2, 21]}, "c": {"300 K": [0.041, 0.4, 3.7, 23], "600 K": [0.026, 0.26, 2.5, 21], "900 K": [0.021, 0.21, 2.1, 19]}}, "fermi_level_above_the_conduction_band_bottom_eV": {"300 K": [-0.11, -0.05, 0.02, 0.11], "600 K": [-0.3, -0.18, -0.06, 0.09], "900 K": [-0.51, -0.33, -0.15, 0.06]}, "conductivity_mass_in_electron_masses": {"300 K": [1.2, 1.2, 1.3, 1.7], "600 K": [1.6, 1.6, 1.6, 1.9], "900 K": [1.9, 1.9, 1.9, 2.0]}, "seebeck_mass_in_electron_masses": {"300 K": [2.2, 2.3, 2.6, 3.8], "600 K": [3.1, 3.1, 3.1, 3.3], "900 K": [2.9, 2.9, 2.9, 2.8]}, "highest_power_factor_over_relaxation_time_1e10_W_per_m_K2_s": {"300 K": 19, "600 K": 37, "900 K": 48}, "doping_at_that_power_factor_per_cm3": {"300 K": 8e+20, "600 K": 9e+20, "900 K": 1e+21}, "seebeck_coefficient_at_that_power_factor_microvolt_per_K": {"300 K": -119, "600 K": -163, "900 K": -186}, "gap_of_these_bands_eV": 4.73}, "structure": {"cell": {"a": 8.648, "b": 5.15, "c": 9.715}, "sites": [["Ba", "4c", 0.0069, 0.25, 0.184], ["Bi", "4c", 0.1936, 0.25, 0.562], ["B", "4c", 0.2987, 0.25, 0.9429], ["O", "4c", 0.311, 0.25, 0.0853], ["O", "4c", 0.4241, 0.25, 0.5839], ["O", "8d", 0.2066, 0.5141, 0.3771]], "relaxed_in": "r²SCAN", "starting_structure": "a calculated one from the Materials Project"}, "ground_state": {"method": "r²SCAN", "program": "dft", "energy_above_hull_meV_per_atom": 0, "magnetic_order": "none"}, "notes_on_the_results": {"notes": ["The bands are r²SCAN's, corrected by a fit to HSE06's own levels at 48 k-points. Near the edges the fit misses a point that is left out of it by about 8 meV, on average.", "The bands have a gap of 4.73 eV, against a gap of 3.94 eV in r²SCAN with spin–orbit coupling.", "Within 0.3 eV of their bottom, the conduction bands have minima at a point near k = (0.31, 0, 0) (2 valleys), at the zone-boundary point k = (0, 0.5, 0.5) (one valley, shared by 2 bands, 0.09 eV higher) and at a point near k = (0.5, 0.5, 0.33) (2 valleys, 0.22 eV higher). Here k is in the reciprocal axes of the conventional cell. Near the valence band's top the fit misses one of HSE06's own levels by 49 meV. Valleys with a barrier of under 15 meV between them count as one.", "The highest power factor is sought among the dopings of 10¹⁷ to 10²¹ per cm³ that give the coefficient the carriers' own sign, and leave the Fermi level within 0.5 eV of the gap. At 900 K it is still rising at one of those limits.", "The remaining notes are on the crystal's structure and ground state.", "Without spin–orbit coupling, a wide gap in r²SCAN of an oxide of Bi is typically within about 10% of the measured edge of absorption."]}, "run_times": {"this_property": ["r²SCAN+SOC single point with band energies, 8 runs (28 atoms, 24 k-points): from 20 s (bands at 6 k-points) to 77 s (bands at 59 k-points) on 16 vCPUs (AMD EPYC), summing to 6.2 min.", "Gaussian-process model of a hybrid's correction to the bands, 4 runs: 2 to 3 s each on 4 vCPUs (AMD EPYC), summing to 10 s.", "HSE06+SOC single point with band energies, 4 runs (28 atoms, 8 k-points, light settings): from 1.9 min (bands at 12 k-points) to 2.2 min (bands at 9 k-points) on 32 vCPUs (AMD EPYC), summing to 8.2 min.", "BoltzTraP2, band interpolation and Boltzmann transport (28 atoms, 20 bands, 250 irreducible k-points): 4 s on 4 vCPUs (AMD EPYC).", "BoltzTraP2, band interpolation and search for valleys (28 atoms, 20 bands, 250 irreducible k-points): 3 s on 4 vCPUs (AMD EPYC).", "Together these used 6.1 vCPU-hours."]}}